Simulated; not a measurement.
{"formula": "Fe2Co3Ir4", "space_group": "C2/m", "property": "plasma frequency and Fermi velocity", "method": {"name": "r²SCAN", "program": "The DFT code and BoltzTraP2 26.3.1", "known_error": "In our tests on 28 metals, its plasma frequencies missed the measured ones by 13% in the median and were mostly too high, most of all in the magnets Fe and FeSn, at 1.7 and 2.6 times the measured."}, "notes": ["BoltzTraP2 interpolated the bands from 1472 irreducible k-points. The sums over the Fermi surface are at 300 K, without spin–orbit coupling. The plasma frequency is Drude's, unscreened. All electrons are taken to have one mean free path λ, which isn't calculated. Correlations that make electrons heavier are left out.", "These are the figures of the magnetic order that is given, and can change much with that order.", "The remaining notes are on the crystal's structure and ground state.", "r²SCAN puts the magnetic metals Cr, Fe and Co too low in energy beside many of their compounds, so one that has been made can seem unstable, most of all where that element is among its competing phases.", "r²SCAN can give a metal moments that are too large, or that the real one lacks, and can choose the wrong order."], "structure": {"cell": {"a": 13.604, "b": 2.696, "c": 6.922, "beta": 114.57}, "sites": [["Fe", "4i", 0.3383, 0, 0.0124], ["Co", "2a", 0, 0, 0], ["Co", "4i", 0.1491, 0, 0.6796], ["Ir", "4i", 0.1873, 0, 0.325], ["Ir", "4i", 0.479, 0, 0.6666]], "relaxed_in": "r²SCAN", "starting_structure": "a calculated one from the Alexandria database"}, "values": {"plasma_frequency_eV": 4.09, "rms_fermi_velocity_1e5_m_per_s": 3.12, "resistivity_times_mean_free_path_1e-16_ohm_m2": 10.3, "lowest_plasma_frequency_eV": 3.13, "highest_plasma_frequency_eV": 4.87, "resistivity_times_mean_free_path_along_best_axis_1e-16_ohm_m2": 7.57, "resistivity_times_mean_free_path_along_worst_axis_1e-16_ohm_m2": 14.2, "spin_polarisation_of_current_percent": 26}, "ground_state": {"method": "r²SCAN", "program": "dft", "energy_above_hull_meV_per_atom": 95, "magnetic_order": "ferromagnetic"}, "notes_on_the_results": {"notes": ["The plasma frequency is 4.87 eV along b, 4.08 at 6° from a and 3.13 at 6° from the normal to the ab plane, with a root mean square of 4.09.", "The resistivity times λ is 7.57 × 10⁻¹⁶ Ω m² along b, 11.2 at 6° from a and 14.2 at 6° from the normal to the ab plane, with a harmonic mean of 10.3.", "The mean plasma frequency is 3.25 eV for the majority spin and 2.48 eV for the minority spin, which add in squares. In these sums the two spins have 0.40 and 0.45 states per eV and atom, with root-mean-square velocities of 3.61 and 2.60 × 10⁵ m/s. With one relaxation time, the current's spin polarisation is 26%, in favour of the majority spin."]}, "run_times": {"this_property": ["r²SCAN single point with band energies, 9 runs (9 atoms, 864 k-points, spin-polarised): from 19 s (bands at 368 k-points) to 42 s (bands at 320 k-points) on 16 vCPUs (AMD EPYC), summing to 4.1 min.", "BoltzTraP2, band interpolation and Boltzmann transport, 3 runs (9 atoms): from 8 s (20 bands, 205 irreducible k-points) to 18 s (21 bands, 1,472 irreducible k-points) on 4 vCPUs (Intel Xeon), summing to 35 s.", "Together these used 68 vCPU-minutes."]}}